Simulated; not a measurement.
{"material": "amorphous C₅₄H₃₇Si₉ at 2.378 g/cm³", "family": "covalent amorphous films", "design": {"base": "C", "second": "H", "second_percent": 37, "third": "Si", "third_percent": 9, "fourth": null, "fourth_percent": 0, "packing": 97}, "nominal_atomic_percent": {"C": 54.0, "H": 37.0, "Si": 9.0}, "method": "One cell of this glass, which learned potentials quenched from the melt and DFT then relaxed. One cell's values scatter about the glass's. Springs hindered gas molecules from forming while it was hot, and where there is Si they also hinder any O from bonding to C or H. The density is an input. So fast a quench leaves far more dangling bonds than a real film has, and the composition may really crystallise or unmix. VASP then calculated the cells in r²SCAN+rVV10 at one k-point, without spin. A cell counts as relaxed if no force is over 0.15 eV/Å. A learned potential proposes how the ions follow a strain or a field, and directions in which it slides are pinned. That can leave one cell's modulus a fifth too high. The moduli are Voigt's averages, an upper bound. Neighbours are counted within 0.4 Å of the sum of their covalent radii but not across four-membered rings, and their means are over the atoms other than hydrogen. The mean bond length averages each kind of bond's median, and leaves out bonds to hydrogen. The formation energy is from the elements' crystals and molecules, whose runs had their own cutoff and k-meshes, with no correction. The electrons' responses are plain r²SCAN's. The spectrum is of independent electrons on a finer mesh, with the empty bands raised by HSE06's shift. The index is at 633 nm, from ε∞ in a finite field, with that spectrum's dispersion. A defect's absorption can pull a cell's index below √ε∞.", "check_against_measurements": {"summary": "Against measurements on deposited films, at their measured densities, this method's mean error, and its root-mean-square error in a change, were: Young's modulus 15% high and 31% (9 cases, and 4 with no value); index 31% high and 76% (10 cases, and 7 with no value); dielectric constant κ 4% low and 23% (13 cases, and 1 with no value). Over amorphous materials of all sorts, they were 1% high and 2% for 50 bond lengths, and 1% high and 13% for 53 coordination numbers. The index did no better than predicting no change. No formation energy or thermal conductivity was compared.", "properties": {"Young's modulus": {"bar": "missed, with an error in a change of 31%, against a bar of 22% and 143% for predicting no change", "least_change_taken_as_resolved": "37%"}, "dielectric constant κ": {"bar": "missed, with an error in a change of 23%, against a bar of 15% and 40% for predicting no change", "least_change_taken_as_resolved": "27%"}, "mean bond length": {"bar": "missed, with an error in a change of 2.7% among films, against a bar of 2% and 22% for predicting no change", "least_change_taken_as_resolved": "4%"}, "mean coordination number": {"bar": "missed, with an error in a change of 13% (15% among films), against a bar of 10% and 69% for predicting no change", "least_change_taken_as_resolved": "17%"}}, "failed": {"refractive index": "an error in a change of 76%, against a bar of 3.5% and 18% for predicting no change"}}, "atoms_in_the_cell": {"C": 73, "H": 50, "Si": 12}, "density_g_per_cm3": 2.378, "youngs_modulus_gpa": 257.512, "mean_coordination": 3.776, "mean_bond_length_angstrom": 1.649, "formation_energy_ev_per_atom": 0.267, "pressure_gpa": 9.753, "bulk_modulus_gpa": 174.119, "shear_modulus_gpa": 102.716, "failures": [], "structure_from_the_learned_potential": {"cubic_cell_side_angstrom": 9.593, "positions_angstrom": {"C": [[4.813, 6.234, 1.737], [3.859, 5.674, 0.64], [2.172, 8.838, 9.494], [8.582, 4.323, 5.198], [2.645, 2.756, 2.832], [1.151, 7.899, 3.504], [9.162, 4.076, 6.599], [8.529, 7.056, 2.576], [0.396, 0.026, 6.028], [3.339, 4.276, 0.586], [1.076, 6.745, 8.605], [8.022, 3.407, 9.085], [6.462, 6.004, 6.247], [0.894, 3.545, 9.522], [8.133, 3.39, 7.513], [4.634, 9.505, 9.221], [2.071, 9.004, 3.794], [1.869, 4.224, 0.86], [4.277, 7.034, 6.979], [7.75, 7.179, 1.426], [7.217, 5.218, 3.474], [5.805, 8.418, 4.036], [3.011, 6.358, 3.345], [7.411, 0.009, 5.859], [5.107, 3.276, 8.519], [6.143, 9.302, 5.131], [2.886, 0.662, 7.587], [4.01, 7.304, 2.578], [1.656, 6.6, 3.72], [4.016, 6.321, 4.577], [5.691, 1.43, 6.736], [3.899, 8.587, 1.786], [6.191, 7.364, 8.614], [0.965, 3.447, 6.22], [3.821, 3.327, 9.24], [5.838, 3.304, 1.921], [8.526, 9.416, 1.01], [7.171, 1.391, 6.454], [9.128, 3.922, 0.301], [1.263, 7.665, 0.191], [2.055, 9.151, 7.996], [3.382, 6.427, 5.926], [5.725, 8.822, 8.452], [0.562, 7.431, 7.321], [1.867, 4.421, 5.287], [5.599, 6.442, 7.424], [7.161, 4.235, 4.605], [2.876, 1.199, 6.262], [8.003, 8.211, 0.504], [7.856, 1.819, 9.043], [5.945, 4.754, 5.446], [3.976, 1.083, 8.481], [8.862, 1.08, 0.299], [1.015, 5.324, 4.215], [3.649, 8.583, 0.291], [1.543, 3.565, 2.204], [9.058, 9.338, 2.317], [5.049, 1.929, 7.84], [5.131, 0.446, 5.761], [7.705, 7.645, 8.713], [4.441, 7.753, 4.016], [3.737, 0.269, 5.397], [8.097, 1.879, 7.523], [3.333, 8.85, 4.482], [9.186, 5.62, 4.669], [0.63, 8.949, 7.402], [8.297, 6.003, 3.515], [0.67, 4.462, 2.978], [3.357, 1.997, 9.502], [2.678, 5.175, 6.349], [4.768, 5.002, 4.439], [8.721, 9.49, 5.153], [9.47, 8.087, 2.847]], "H": [[6.602, 7.734, 3.757], [2.311, 1.858, 0.156], [2.979, 6.288, 0.717], [5.359, 5.514, 7.923], [1.131, 9.081, 5.426], [4.257, 5.898, 9.243], [2.614, 7.191, 5.786], [6.593, 9.444, 8.619], [5.641, 3.98, 6.152], [8.966, 4.901, 0.755], [0.414, 5.928, 8.882], [9.097, 1.505, 7.342], [7.394, 2.067, 5.612], [9.502, 9.307, 8.121], [1.806, 0.087, 0.495], [5.544, 8.911, 7.402], [9.386, 5.044, 7.052], [1.552, 5.26, 0.956], [5.15, 4.028, 7.738], [3.671, 7.131, 7.872], [4.45, 8.04, 6.635], [7.441, 5.741, 6.638], [9.072, 3.518, 4.653], [0.132, 0.864, 9.255], [2.023, 5.379, 7.178], [5.172, 0.445, 0.426], [3.893, 7.615, 9.49], [3.006, 5.363, 2.88], [0.298, 5.189, 2.267], [7.423, 8.864, 6.665], [3.434, 2.142, 6.338], [6.855, 1.521, 9.353], [2.035, 6.275, 8.424], [7.182, 3.745, 7.133], [1.576, 7.137, 1.089], [3.407, 4.462, 6.766], [8.269, 6.716, 8.649], [1.137, 3.299, 8.506], [8.024, 8.3, 7.925], [0.304, 8.054, 0.456], [9.157, 7.1, 7.073], [1.602, 3.395, 7.102], [9.175, 6.395, 5.428], [4.505, 1.001, 3.184], [2.584, 8.309, 7.535], [3.118, 9.214, 2.207], [6.623, 6.819, 5.548], [9.37, 3.903, 3.227], [1.167, 7.134, 6.474], [8.731, 8.498, 4.705]], "Si": [[1.609, 1.228, 3.434], [1.194, 1.664, 5.644], [3.395, 3.607, 4.375], [4.076, 2.691, 1.619], [4.973, 1.876, 4.462], [8.808, 1.065, 3.567], [5.573, 4.966, 2.779], [6.294, 6.362, 0.639], [6.427, 3.993, 0.215], [0.168, 2.445, 1.329], [5.573, 9.532, 2.38], [6.887, 2.593, 3.427]]}}, "structure_relaxed_by_dft": {"cubic_cell_side_angstrom": 9.593, "positions_angstrom": {"C": [[4.743, 6.209, 1.717], [3.81, 5.771, 0.51], [2.189, 8.851, 9.414], [8.569, 4.293, 5.193], [2.845, 2.889, 2.879], [1.129, 7.977, 3.379], [9.15, 4.07, 6.62], [8.545, 6.979, 2.522], [0.381, 0.004, 5.988], [3.26, 4.423, 0.283], [1.036, 6.763, 8.604], [8.039, 3.314, 9.198], [6.491, 6.044, 6.227], [0.916, 3.359, 0.229], [8.155, 3.379, 7.592], [4.642, 9.528, 9.161], [2.049, 9.119, 3.63], [1.908, 4.287, 0.855], [4.299, 7.072, 6.946], [7.749, 7.055, 1.394], [7.213, 5.179, 3.454], [5.805, 8.448, 3.986], [2.988, 6.556, 3.412], [7.383, 9.535, 5.936], [5.13, 3.268, 8.52], [6.12, 9.245, 5.174], [2.839, 0.767, 7.57], [3.973, 7.336, 2.545], [1.683, 6.678, 3.749], [3.983, 6.356, 4.557], [5.653, 1.491, 6.648], [3.933, 8.57, 1.685], [6.183, 7.349, 8.587], [0.95, 3.457, 6.261], [3.852, 3.385, 9.279], [5.819, 3.252, 1.957], [8.386, 9.318, 1.014], [7.178, 1.365, 6.468], [9.096, 3.727, 0.563], [1.241, 7.718, 0.159], [2.078, 9.158, 7.912], [3.377, 6.461, 5.927], [5.751, 8.828, 8.434], [0.549, 7.423, 7.297], [1.865, 4.465, 5.369], [5.603, 6.454, 7.395], [7.137, 4.219, 4.606], [2.867, 1.266, 6.222], [7.958, 8.117, 0.483], [7.818, 1.762, 9.077], [5.961, 4.801, 5.444], [3.952, 1.146, 8.498], [8.798, 0.962, 0.301], [1.045, 5.39, 4.319], [3.656, 8.585, 0.203], [2.122, 4.132, 2.348], [8.85, 9.298, 2.366], [5.034, 1.945, 7.853], [5.114, 0.321, 5.822], [7.695, 7.584, 8.689], [4.411, 7.811, 3.972], [3.775, 0.452, 5.22], [8.073, 1.86, 7.565], [3.319, 8.986, 4.308], [9.17, 5.608, 4.677], [0.641, 8.944, 7.352], [8.314, 5.942, 3.485], [0.888, 4.539, 3.051], [3.468, 2.013, 0.053], [2.707, 5.203, 6.411], [4.764, 5.047, 4.45], [8.666, 9.383, 5.211], [9.45, 8.077, 2.794]], "H": [[6.584, 7.723, 3.729], [2.414, 1.897, 0.279], [2.958, 6.42, 0.623], [5.342, 5.516, 7.869], [1.112, 9.079, 5.364], [4.27, 6.05, 9.16], [2.609, 7.225, 5.796], [6.629, 9.429, 8.63], [5.646, 4.06, 6.184], [8.934, 4.687, 1.045], [0.362, 5.952, 8.898], [9.077, 1.478, 7.391], [7.492, 2.006, 5.626], [9.509, 9.299, 8.076], [1.857, 0.131, 0.401], [5.578, 8.937, 7.383], [9.348, 5.058, 7.052], [1.47, 5.284, 0.78], [5.242, 4.035, 7.76], [3.697, 7.206, 7.836], [4.486, 8.068, 6.569], [7.465, 5.773, 6.633], [9.048, 3.493, 4.629], [0.044, 0.688, 9.249], [2.089, 5.406, 7.269], [5.183, 0.455, 0.383], [3.914, 7.647, 9.361], [2.809, 4.99, 2.557], [0.327, 5.163, 2.368], [7.383, 8.835, 6.769], [3.333, 2.264, 6.314], [6.806, 1.473, 9.37], [1.998, 6.286, 8.447], [7.197, 3.782, 7.264], [1.539, 7.204, 1.073], [3.462, 4.502, 6.804], [8.239, 6.642, 8.597], [1.106, 3.059, 8.795], [8.047, 8.255, 7.927], [0.292, 8.152, 0.408], [9.139, 7.105, 7.044], [1.545, 3.356, 7.178], [9.07, 6.402, 5.415], [4.447, 1.043, 2.688], [2.606, 8.349, 7.399], [3.202, 9.259, 2.077], [6.661, 6.873, 5.54], [0.246, 3.685, 3.256], [1.153, 7.088, 6.46], [8.667, 8.376, 4.787]], "Si": [[1.535, 1.437, 3.255], [1.14, 1.674, 5.581], [3.413, 3.675, 4.5], [4.226, 2.29, 1.797], [4.931, 2.024, 4.855], [8.559, 0.94, 3.649], [5.533, 4.936, 2.769], [6.245, 6.325, 0.628], [6.413, 3.923, 0.266], [0.143, 2.125, 1.433], [5.652, 9.504, 2.296], [6.741, 2.487, 3.467]]}}, "run_times": ["melt and quenches on learned NEPs in LAMMPS, and an anneal on PET-MAD-S 1.6, 6 runs (135 to 136 atoms): 7,006 to 9,777 s each on 4 vCPUs (AMD EPYC, Intel Xeon).", "r²SCAN+rVV10 relaxation in VASP, 6 runs (135 to 136 atoms): 385 to 1,160 s each on 16 vCPUs (AMD EPYC, Intel Xeon).", "r²SCAN response to a field in VASP, with no result, 2 runs: 42 to 51 s each on 16 vCPUs (AMD EPYC).", "r²SCAN+rVV10 elastic constants in VASP, 6 runs (135 to 136 atoms): 593 to 1,182 s each on 16 vCPUs (AMD EPYC).", "HSE06 levels in VASP, 4 runs (135 to 136 atoms): 80 to 510 s each on 16 vCPUs (AMD EPYC).", "r²SCAN optical spectrum in VASP, 4 runs (135 to 136 atoms): 229 to 574 s each on 16 vCPUs (AMD EPYC, Intel Xeon).", "r²SCAN response to a field in VASP, 2 runs (135 atoms): 1,158 to 1,357 s each on 16 vCPUs (AMD EPYC).", "r²SCAN+rVV10 force constants in VASP (135 atoms): 762 s on 16 vCPUs (AMD EPYC).", "r²SCAN+rVV10 force constants in VASP, with no result: 362 s on 16 vCPUs (AMD EPYC)."]}